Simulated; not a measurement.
{"formula": "YCd2SbO6", "space_group": "R3", "property": "band gap", "method": {"name": "HSE06, without phonons or spin–orbit coupling, but for the values that name the coupling", "program": "dft", "known_error": "In our tests on 31 oxides and halides of Zn, Cd, Ga, In, Ge, Sn or Sb, HSE06's gap was nearly always narrower than the measured one, by 0.55 eV on average."}, "notes": ["The change that spin–orbit coupling makes to the gap is from HSE06 made self-consistent with it."], "structure": {"cell": {"a": 5.599, "c": 14.551}, "sites": [["Y", "3a", 0, 0, 0], ["Cd", "3a", 0, 0, 0.2231], ["Cd", "3a", 0, 0, 0.7279], ["Sb", "3a", 0, 0, 0.5055], ["O", "9b", 0.0297, 0.7352, 0.5913], ["O", "9b", 0.0584, 0.3441, 0.1003]], "relaxed_in": "r²SCAN", "starting_structure": "a calculated one from the Alexandria database"}, "values": {"band_gap_eV": 3.51, "gap_type": "direct", "valence_top_at": "Γ", "conduction_bottom_at": "Γ", "least_direct_gap_eV": 3.51, "band_gap_with_spin_orbit_eV": 3.5, "least_direct_gap_with_spin_orbit_eV": 3.5}, "ground_state": {"method": "r²SCAN", "program": "dft", "energy_above_hull_meV_per_atom": 6, "band_gap_eV": 2.51, "band_gap_with_spin_orbit_eV": 2.49, "magnetic_order": "none"}, "run_times": {"this_property": ["HSE06 single point, 2 runs (10 atoms): 9 s (3×3×3 k-mesh) and 11 s (4×4×4 k-mesh) on 16 vCPUs (Intel Xeon).", "HSE06+SOC single point (10 atoms, 3×3×3 k-mesh): 66 s on 16 vCPUs (Intel Xeon).", "Together these used 23 vCPU-minutes."]}}